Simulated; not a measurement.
{"formula": "SrPd9Sb2", "space_group": "I4_1/amd", "property": "optical response and colour of a metal", "method": {"name": "r²SCAN", "program": "dft", "known_error": "In our tests on 21 metals, its reflectance near 633 nm missed the measured one by 4 percentage points in the median, but by 19 to 28 in copper, TiN and AuAl₂, and in an earlier test by 38 in VN."}, "notes": ["The spectrum is that of independent particles, without local fields or spin–orbit coupling. The free electrons' damping isn't calculated, but taken as 0.1 eV. The transitions between bands are smeared by 0.1 eV, and their lifetimes, which would smooth peaks and dips, are left out.", "A reflectance is a flat surface's at normal incidence, and the colour is that of its mirror reflection in daylight. They and ε are means over polarisations. The film is free-standing and has that mean ε, and the sunlight is AM1.5G. The sphere is far smaller than the wavelength, and a value for a range is a mean over photon energy.", "The lowest plasmon is taken as the first energy at which ε₁ rises through zero with an ε₂ under 2, or under 5 if that zero is sharp."], "structure": {"origin_choice": 2, "cell": {"a": 11.13, "c": 6.966}, "sites": [["Sr", "4a", 0, 0.75, 0.125], ["Pd", "4b", 0, 0.25, 0.375], ["Pd", "32i", 0.1232, 0.0474, 0.1809], ["Sb", "8d", 0, 0, 0.5]], "relaxed_in": "r²SCAN", "starting_structure": "a guess, made by putting other elements into another crystal's structure, and relaxing or resizing it with learned potentials"}, "values": {"unscreened_plasma_energy_of_free_electrons_eV": 3.36, "least_unscreened_plasma_energy_over_polarisations_eV": 2.69, "polarisation_of_plasmon_and_onset": "along c", "lowest_plasmon_eV": null, "interband_onset_eV": null, "reflectance_percent": {"450 nm": 57, "550 nm": 59, "633 nm": 59, "650 nm": 60}, "permittivity_at_633_nm": {"ε1": -5.7, "ε2": 19}, "interband_ε2": {"0.5 eV": 86, "0.75 eV": 49, "1 eV": 31, "1.25 eV": 31, "1.5 eV": 26, "2 eV": 18, "3 eV": 10, "5 eV": 3.8}, "plasmonic_quality_−ε1/ε2_at_633_nm": 0.31, "colour_CIELAB": {"L*": 81, "a*": -1, "b*": 1, "C*": 2}, "sunlight_absorbed_by_an_opaque_piece_percent": 36, "daylight_through_a_10_nm_film_percent": 24, "width_of_hyperbolic_range_eV": 0.0, "absorption_of_a_small_sphere_in_water_um2_per_um3": {"400 to 700 nm": 19, "700 to 1350 nm": 5.0}, "mean_interband_ε2_from_800_to_2500_nm": 41}, "ground_state": {"method": "r²SCAN", "program": "dft", "energy_above_hull_meV_per_atom": 6, "magnetic_order": "none"}, "notes_on_the_results": {"notes": ["The free electrons' plasma energy is 3.36 eV (2.7 across c and 4.4 along c). The plasmon is given for light polarised along c, where the crystal conducts best. That polarisation's ε₁ first rises through zero at 5.30 eV, but with an ε₂ of 3.4 that is too damped to count as a plasmon. With such a loss a zero counts only if its width is under a fifth of its energy, and this one's width is more than that energy. That polarisation has no plasmon up to 24 eV.", "For light polarised along c, the ε₂ of the transitions between bands is already over 1 at 0.3 eV, the lowest energy that is looked at, so no onset is given.", "Between 0.5 and 5 eV, a small sphere of it in water absorbs with its most prominent peak at 4.28 eV, where its cross-section for each volume is 91 μm² per μm³ and ε is −2.0 + 4.5i for the polarisation that absorbs most. The sphere's plasmon needs ε₁ near −3.5 and a small ε₂.", "From 5.23 eV to 5.30 eV, ε₁ is negative for one polarisation and positive for another. But to count as hyperbolic it has to be larger in size than ε₂ in both, and no such range is 0.05 eV wide. Within that stretch it comes nearest at 5.26 eV, where ε is 0.06 + 3.9i across c and −0.05 + 3.3i along c."]}, "run_times": {"this_property": ["r²SCAN single point with independent-particle optics (24 atoms, 160 k-points, 80-point k-mesh for the optics, 430 bands, k·p interpolation between the k-points): 1.8 min on 16 vCPUs (Intel Xeon)."]}}